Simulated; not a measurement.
{"formula": "Pu2Br8F", "space_group": "C2/m", "property": "magnetic ground state among collinear orders", "method": {"name": "r²SCAN+rVV10", "program": "dft", "known_error": "On compounds of Ce, Yb and the actinides in our tests, it told rightly whether a magnet has a net moment or is an antiferromagnet in 29 of 41, and gave moments to 30 of 43 that have no magnetic order."}, "notes": ["The moments are spins alone, and a site's is that within a sphere whose radius is about 0.4 of its atom's shortest bond.", "A label such as Br1 counts that element's sites, in the structure's order.", "The values with spin–orbit coupling rest on a further run, with no atom moved and the spins started along c. All the others leave it out. A small change in an actinide's spin doesn't show that the coupling matters little.", "The polarisation is averaged over about 0.1 eV.", "A partly filled 5f shell has several states in r²SCAN, and a calculation can end in one that is up to 0.1 eV per atom above the lowest, with another gap and another ranking of the magnetic orders. An order of the 5f electrons can distort a crystal far more here than it really does: in our tests it strained a cubic one by 3.5%.", "The moments on plutonium are the spins alone, without the orbital moment, which opposes the spin and is usually as large or larger. The real moments on plutonium, and their order, may be quite different, or they may vanish.", "r²SCAN+rVV10 can give a metal moments that are too large, or that the real one lacks, and can choose the wrong order."], "caution": "Some of these results are doubtful; see the notes after them.", "values": {"magnetic_order": "ferromagnetic", "kind_of_order_is_decided_in_this_method": false, "net_moment_μB_per_formula_unit": 7.0, "magnetisation_T": 0.21, "site_moments_μB": {"Pu": 3.68, "Br1": -0.21, "Br2": -0.05, "Br3": -0.17}, "spin_polarisation_at_fermi_level_percent": 100, "whole_band_gap_of_the_insulating_spin_eV": 2.09, "with_spin_orbit": {"sizes_of_spin_moments_μB": {"Pu": 3.45, "Br": {"from": 0.05, "to": 0.17}}, "net_spin_moment_μB_per_formula_unit": 6.75}, "without_it_on_the_same_k_points": {"sizes_of_spin_moments_μB": {"Pu": 3.68, "Br": {"from": 0.05, "to": 0.21}}, "net_spin_moment_μB_per_formula_unit": 7.0}, "list_of_orders_from_another_structure_or_filling": [{"order": "spins opposed in none of the Pu–Pu pairs at 4.46 Å, all at 5.64 Å and half at 6.25 Å", "energy_meV_per_magnetic_atom": -51}, {"order": "spins opposed in all of the Pu–Pu pairs at 4.46 Å, all at 5.64 Å and half at 6.25 Å", "energy_meV_per_magnetic_atom": -46}, {"order": "parallel spins", "energy_meV_per_magnetic_atom": 0}, {"order": "spins opposed in all of the Pu–Pu pairs at 4.46 Å, none at 5.64 Å and none at 6.25 Å", "energy_meV_per_magnetic_atom": 1.9}]}, "structure": {"cell": {"a": 11.001, "b": 14.418, "c": 5.623, "beta": 118.7}, "sites": [["Pu", "4g", 0, 0.1548, 0], ["Br", "4g", 0, 0.3425, 0], ["Br", "4h", 0, 0.1314, 0.5], ["Br", "8j", 0.225, 0.3561, 0.7456], ["F", "2a", 0, 0, 0]], "relaxed_in": "r²SCAN+rVV10", "starting_structure": "a calculated one from the Alexandria database"}, "ground_state": {"method": "r²SCAN+rVV10", "program": "dft", "energy_above_hull_meV_per_atom": 177}, "notes_on_the_results": {"notes": ["By their coarse meshes of k-points, the list's energies can be several meV off.", "The crystal's relaxation began in space group Immm with 11 atoms in the primitive cell, and didn't keep that symmetry.", "The magnetic order is undecided, since an order that lay near or below parallel spins in rougher runs has no final run on this structure. The values are for the lowest that has one. The pairs that Br or F bridges at over 140° are Pu–F–Pu at 4.46 Å (180°); and Pu–Br–Pu at 5.62 Å (166°).", "This is the lowest state found from 13 collinear starts. The list's distances and energies, per Pu, are from rougher runs with fewer k-points, on the structure to which parallel spins first relaxed. With the two compared states relaxed and with the full k-points, the best other state lies 8.9 meV per Pu higher. The list leaves out further states, from +27 up.", "Parallel spins gain 81 meV per Pu by a distortion that changes the crystal's symmetry, to which an opposed order led. Much of that gain may come from another filling of the f orbitals, and not from the atoms' moves.", "Another order, which lay 1.9 meV per Pu above parallel spins in the rougher runs, has no final run on this state's structure. So their lead may be smaller.", "The list is from before parallel spins gained 81 meV per Pu, so its differences hold much of that gain, and aren't couplings of the spins.", "It is a half-metal, with its gap in the minority spin. r²SCAN puts the filled 5f levels of plutonium too high and the empty ones too low, which can close a gap, and then makes its magnetic order and spin polarisation unreliable. Such salts are usually insulators, so the real crystal may well have a gap."]}}